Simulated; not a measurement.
{"formula": "CoCrS2", "space_group": "P-4m2", "property": "lattice thermal conductivity", "of": {"temperature_K": 300}, "method": {"name": "the phonons' Boltzmann equation with three-phonon, four-phonon and isotope scattering but none by electrons or spins, and wave-like tunnelling between branches, on forces from r²SCAN+rVV10", "program": "The DFT code, phono3py 4.13 and FourPhonon 1.3, with our own scripts for the force constants", "known_error": "In our test on six metals, against the lattice's part in published calculations that have the electrons' scattering, three came within 15% and three were about 2 to 4 times too high, and four carbides and nitrides that we checked for their high values were 4 to 9 times too high."}, "notes": ["The conductivity is a mean over directions, for the perfect lattice as it is at 0 K, whether or not that survives to this temperature.", "The force constants were fitted to the forces in 86 randomly displaced supercells, without the long-range forces of Born charges, which need a gap.", "Across weak bonds the value is the least sure: in three layered crystals, other random supercells moved it by 11 to 24%, and the ratio of the best direction to the worst by up to 37%.", "The forces are those of the antiferromagnetic state that was calculated, at 0 K. Heat that the spins carry is left out, and so is their scattering of phonons. That scattering would lower the lattice's part, above all where the spins are disordered.", "The strongest bonds set the cubic forces' share, which says little of a loosely held atom.", "The carriers' medians are weighted by the heat that each mode carries, and that of the free path needn't be the product of the other two. These medians follow whichever modes still carry the heat, so more scattering can raise them.", "The carriers' speed along a direction is only its part that way, and the figures that name no direction are of the mean.", "Branches are counted from the lowest at each wavevector.", "The phonons' mesh has 3,757 wavevectors, and a listed mode's share of the heat is that of all its equivalent wavevectors together. The modes nearest Γ also stand for the longer waves that the mesh misses, so their shares, and those of the lowest frequencies, depend on the mesh.", "The grains' walls are taken to scatter every phonon. The values by axis within one grain include tunnelling.", "The crystal is taken as perfectly ordered, and any mixing of its elements on one kind of site, as in a solid solution, would usually lower the conductivity, and greatly if their masses differ widely.", "The heat capacity and the diffusivity too are the vibrations' alone.", "The supercells' electrons are smeared by 0.2 eV, which weakens any anomaly that comes from the Fermi surface.", "Wavevectors q are in the reciprocal axes of the conventional cell.", "The remaining notes are on the crystal's structure and ground state.", "Without a U, r²SCAN+rVV10 can turn an insulating sulfide or selenide with moments into a metal, as r²SCAN did GaV₄S₈ in our tests, though most such metals had no gap in HSE06 either.", "r²SCAN+rVV10 can give a metal moments that are too large, or that the real one lacks, and can choose the wrong order.", "r²SCAN puts the magnetic metals Cr, Fe and Co too low in energy beside many of their compounds, so this crystal's energy above the hull may be too high."], "caution": "The crystal's structure or ground state is in some doubt; see the notes after the results.", "structure": {"cell": {"a": 3.764, "c": 5.053}, "sites": [["Co", "1a", 0, 0, 0], ["Cr", "1b", 0.5, 0.5, 0], ["S", "2g", 0, 0.5, 0.2491]], "relaxed_in": "r²SCAN+rVV10", "starting_structure": "a calculated one from the Alexandria database"}, "values": {"conductivity_W_per_m_K": 23, "conductivity_by_axis_W_per_m_K": {"a": 34, "b": 34, "c": 3.1}, "isotopically_pure_conductivity_W_per_m_K": 24, "conductivity_in_100_nm_grains_W_per_m_K": 11, "conductivity_by_axis_within_one_100_nm_grain_W_per_m_K": {"a": 16, "b": 16, "c": 1.4}, "frequency_below_which_heat_is_carried_in_100_nm_grains_cm-1": {"50%": 72, "90%": 157}, "percent_of_heat_by_the_lowest_three_branches_in_100_nm_grains": 92, "lattice_thermal_diffusivity_mm2_per_s": 11, "isochoric_heat_capacity_MJ_per_m3_K": 2.05, "heat_carriers": {"median_free_path_nm": 120, "median_speed_km_per_s": 3.4, "median_lifetime_ps": 39, "percent_of_heat_capacity_that_carries_half_the_heat": 1.8}, "heat_carriers_along_the_best_direction": {"median_speed_km_per_s": 3.0, "median_lifetime_ps": 37, "percent_of_heat_capacity_that_carries_half_the_heat": 1.1}, "heat_carriers_along_the_worst_direction": {"median_speed_km_per_s": 1.1, "median_lifetime_ps": 54, "percent_of_heat_capacity_that_carries_half_the_heat": 0.45}, "frequency_below_which_heat_is_carried_cm-1": {"50%": 55, "90%": 130}, "percent_of_heat_by_frequency_cm-1": {"0 to 40": 23, "40 to 60": 33, "60 to 80": 18, "80 to 100": 8, "100 to 120": 7, "120 to 140": 4, "140 to 160": 2, "over 160": 5}, "percent_of_heat_by_branch": {"1": 19, "2": 36, "3": 41, "4": 1, "5": 1, "6": 1, "7 to 12": 1}, "modes_that_carry_the_most_heat": [{"branch": 3, "at": "q = (1/17, 1/17, 1/13)", "equivalent_wavevectors": 8, "frequency_cm-1": 44, "speed_km_per_s": 5.5, "lifetime_ps": 130, "percent_of_heat": 3.2}, {"branch": 3, "at": "q = (1/17, 0, 0)", "equivalent_wavevectors": 4, "frequency_cm-1": 25, "speed_km_per_s": 4.7, "lifetime_ps": 240, "percent_of_heat": 2.9}, {"branch": 3, "at": "q = (1/17, 0, 1/13)", "equivalent_wavevectors": 8, "frequency_cm-1": 27, "speed_km_per_s": 4.2, "lifetime_ps": 150, "percent_of_heat": 2.5}, {"branch": 3, "at": "q = (1/17, 1/17, 0)", "equivalent_wavevectors": 4, "frequency_cm-1": 43, "speed_km_per_s": 5.7, "lifetime_ps": 160, "percent_of_heat": 2.5}, {"branch": 2, "at": "q = (2/17, 1/17, 1/13)", "equivalent_wavevectors": 16, "frequency_cm-1": 34, "speed_km_per_s": 3.8, "lifetime_ps": 110, "percent_of_heat": 2.3}, {"branch": 2, "at": "q = (1/17, 0, 1/13)", "equivalent_wavevectors": 8, "frequency_cm-1": 23, "speed_km_per_s": 3.8, "lifetime_ps": 130, "percent_of_heat": 1.7}, {"branch": 2, "at": "q = (1/17, 0, 0)", "equivalent_wavevectors": 4, "frequency_cm-1": 21, "speed_km_per_s": 4.0, "lifetime_ps": 170, "percent_of_heat": 1.6}, {"branch": 2, "at": "q = (3/17, 1/17, 1/13)", "equivalent_wavevectors": 16, "frequency_cm-1": 53, "speed_km_per_s": 4.1, "lifetime_ps": 68, "percent_of_heat": 1.5}], "heat_capacity_weighted_anharmonic_linewidth_percent_of_frequency": 1.1, "cubic_forces_at_classical_thermal_displacements_percent_of_harmonic": 19, "four_phonon_percent_of_heat_carrying_phonons_scattering": 12, "tunnelling_percent_of_conductivity": 0}, "ground_state": {"method": "r²SCAN+rVV10", "program": "dft", "energy_above_hull_meV_per_atom": 213, "magnetic_order": "antiferromagnetic", "kind_of_order_is_decided_in_this_method": false}, "notes_on_the_results": {"notes": ["In r²SCAN+rVV10 the crystal has no gap, or one of under 0.1 eV. Heat that electrons carry, which is most of a good metal's, is left out, and so is their scattering of phonons. In our test, InAs, InSb and black phosphorus, whose calculated gaps are under 0.1 eV, came within 13% of their measured conductivities. Cu, TiC and θ-TaN came within 15% of the lattice's part in published calculations that have that scattering, but W was 4 times as high. Al was about 2 to 3.5 times as high as published even without it. TiN, HfN, TaC and NbC, which were checked for their high values, were 4 to 9 times as high as published lattice parts.", "The conductivity would be 17% higher without four-phonon scattering, and 11% lower in the relaxation-time approximation.", "Our own correction for the longest sound waves, which phono3py's mesh samples poorly, gives 7% of the conductivity.", "By the fitted force constants, the lowest optical mode at Γ is 184 cm⁻¹, moving the atoms mostly along c, with 62% of its kinetic energy on Co and 33% on Cr; and the lowest mode of the waves that double the cell, at Z, is 39 cm⁻¹, moving the atoms mostly perpendicular to c, with 35% of its kinetic energy on S, 35% on Co and 30% on Cr. Under 40 cm⁻¹ the fit can be off by tens of cm⁻¹, and can hide a weak instability. A mode can be low because its atoms are heavy, so these shares needn't show which atom is held most loosely.", "A separate calculation of its harmonic spectrum, by frozen waves, found no imaginary mode at its own wavevectors.", "The remaining notes are on the crystal's structure and ground state.", "The magnetic order is undecided, since the lowest states are too close to rank with confidence."]}, "run_times": {"this_property": ["Drawing of randomly displaced supercells: 1 s on 4 vCPUs (AMD EPYC).", "r²SCAN+rVV10 single point, 94 runs (spin-polarised): from 24 s (24 atoms, 45 k-points) to 1.9 min (40 atoms, 42 k-points) on 16 vCPUs, summing to 76 min.", "phono3py and FourPhonon, phonon Boltzmann transport with three-phonon scattering and randomly sampled four-phonon processes, after a fit of force constants to given forces (4 atoms, 3,757 three-phonon q-points): 2.4 min on 16 vCPUs (AMD EPYC).", "Together these used 21 vCPU-hours."]}}